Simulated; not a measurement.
{"formula": "Y5AuIn4", "space_group": "P4/mmm", "property": "orbital make-up of the electronic states", "method": {"name": "r²SCAN, with Löwdin's projections of the states", "program": "our DFT code", "known_error": "In our tests on 61 crystals, our DFT code and VASP agreed within 0.05 eV on a centre and 1 point on a share nine times in ten, but another choice of orbitals often changes a share by 10 to 60% of itself, and typically moves a centre by 0.1 eV, or by 0.3 for an early metal's d and 0.7 for a metal's p."}, "notes": ["Our DFT code projects the states on free atoms' orbitals, made orthogonal by Löwdin's method, and our own script averages over energy, so counts and shares are approximate.", "A shell's centre is the mean energy of the middle 80% of its filled states, over all its element's atoms, and its marks are the means around their 10% and 90% points. Its count includes its share of the bonds, so a formally empty shell has one too.", "Energies are from the Fermi level, and states are counted down to −12 eV, or −17 for Y 4d, In 5s and In 5p. A shell may have gaps between its marks, so its centre is a mean and needn't be a level. Weight in a distant band can pull a mark far out, and the centre too.", "Densities of states are of both spins, and are converged to about 5%, except beside narrow peaks and in dips. Those at the Fermi level are averaged over about 0.1 eV, so beside a steep edge they take in its tail.", "The rest of the states lies in shells that aren't named, such as most elements' outer s, or in no orbital, as between the atoms. Most metals' empty p shells aren't projected on, so their neighbours' counts and shares take in part of that weight.", "The d shell of Y is wide enough to take in part of the neighbours' states, so its weight in the filled states and at the Fermi level can be too high.", "These states are calculated without spin–orbit coupling, which would split Au 5d and In 5p."], "caution": "The crystal's structure or ground state is in some doubt; see the notes after the results.", "values": {"filled_shells": {"Y 4d": {"electrons_per_atom": 2.1, "centre_eV": -2.13, "lower_mark_eV": -5.6, "upper_mark_eV": -0.3}, "Au 5d": {"electrons_per_atom": 9.6, "centre_eV": -5.18, "lower_mark_eV": -5.7, "upper_mark_eV": -4.4}, "In 5s": {"electrons_per_atom": 1.2, "centre_eV": -5.83, "lower_mark_eV": -7.4, "upper_mark_eV": -3.1}, "In 5p": {"electrons_per_atom": 2.3, "centre_eV": -2.16, "lower_mark_eV": -5.4, "upper_mark_eV": -0.7}}, "states_at_the_fermi_level_per_eV_per_atom": 0.6, "mean_states_per_eV_per_atom_in_ranges_from_the_fermi_level": {"−1.5 to 0 eV": 0.59, "−0.3 to 0 eV": 0.46, "0 to 0.3 eV": 0.63, "0 to 1.5 eV": 0.84}, "shares_at_the_fermi_level_percent": {"Y 4d": 68, "In 5p": 19, "In 5s": 3, "Au 5d": 2, "the rest": 8}, "states_at_the_fermi_level_per_eV_per_atom_of_its_element": {"Y 4d": 0.82, "Au 5d": 0.13, "In 5s": 0.041, "In 5p": 0.28}}, "structure": {"cell": {"a": 3.557, "c": 20.431}, "sites": [["Y", "1a", 0, 0, 0], ["Y", "2g", 0, 0, 0.2064], ["Y", "2g", 0, 0, 0.4125], ["Au", "1d", 0.5, 0.5, 0.5], ["In", "2h", 0.5, 0.5, 0.1035], ["In", "2h", 0.5, 0.5, 0.3098]], "relaxed_in": "r²SCAN", "starting_structure": "a calculated one from the Alexandria database"}, "ground_state": {"method": "r²SCAN", "program": "our DFT code", "energy_above_hull_meV_per_atom": 27, "magnetic_order": "ferrimagnetic", "kind_of_order_is_decided_in_this_method": false}, "notes_on_the_results": {"notes": ["Within 1.5 eV of the Fermi level the density of states, per eV and atom and averaged over about 0.1 eV, is highest (1.01) at +1.35 eV. Within 1.5 eV of the Fermi level it is lowest (0.39) at −0.25 eV.", "The remaining notes are on the crystal's structure and ground state.", "The magnetic order is undecided, since the lowest states are too close to rank with confidence. DFT often gives a metal weak moments that the real one lacks, so this one's may not be real."]}, "run_times": {"this_property": ["Our DFT code, r²SCAN single point with density of states (10 atoms, 300 k-points, 1,296-point k-mesh for the density of states, spin-polarised): 58 s on 16 vCPUs (AMD EPYC)."]}}